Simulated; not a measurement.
{"material": "Al0.75Sc0.25N with Mg on 18.8% of the cation sites and compensating vacancies on 6.25% of the N sites, stress-free", "series": ["Wurtzites with 9 Mg on cation sites and 3 anion vacancies, in a cell of 48 formula units, stress-free: the host changes", "Al0.75Sc0.25N with 3n Mg on cation sites and n anion vacancies, in a cell of 48 formula units, stress-free: the number n changes", "Al0.75Sc0.25N with 9 X on cation sites and 3 anion vacancies, in a cell of 48 formula units, stress-free: the element X changes"], "method": "Plane-wave PAW DFT in our DFT code, with static nuclei, in a neutral periodic cell of 48 formula units, Al27Sc12Mg9N45. Structures were searched with the learned potential PET-MAD, which also proposed the steps, and relaxed on r²SCAN+rVV10's forces at the k-point (¼, ¼, ¼). Values in r²SCAN, PBEsol and LDA are each relaxed again in that functional, on its own lattice, and HSE06's are single points on the r²SCAN+rVV10 structures. Energies, gaps and charges are taken on four k-points that include Γ, after a search for lower electronic states, which also tries spin in the main method, and in the others if the gap is narrow. A gap is between the last filled and the first empty level there, a defect's included. The smooth cutoff is centred at 570 eV, or 510 eV in HSE06. The cell's size and c/a are free, and it keeps its hexagonal or cubic shape. The cations are in one fixed quasi-random arrangement. Coordinations are Hoppe's effective ones, with their weighted bond lengths. PET-MAD tried each compensating vacancy or guest anion on each site in turn, separately in each stress-free phase. The layered structure is the wurtzite's own cell, relaxed with each column's mean buckling held at zero, so it needn't be a minimum. Rock salt and zinc blende have a quasi-random arrangement of their own. Two cells' levels are lined up by the mean electrostatic potential at their N atoms. There is no vibrational, surface or interface energy.", "known_errors": ["The checks against measurements give mean differences, for r²SCAN+rVV10 unless another method is named. Our marks were set beforehand. A value's is in brackets, and changes between compositions or stresses have to be within 50% of their size, with 80% going the right way.", "The lattice constant a, against AlScN and GaScN films: 0.8% off on 13 values (mark 1%); the changes are 31% off; 9 of 9 go the right way. This met our marks.", "The ratio c/a, against AlScN, AlBN, GaScN and ZnMgO films: 0.9% off on 20 values (mark 1.5%); the changes are 33% off; 12 of 12 go the right way. This met our marks.", "The HSE06 gap, against AlScN, AlBN, AlYN and ZnMgO films: 12% off on 13 values (mark 10%); the changes are 39% off; 7 of 8 go the right way. This missed our marks.", "The dopant's share past which rock salt is lower than wurtzite, against where it first appears in films: 33% off on 4 values (mark 25%). This missed our marks. It's 49% against 35 to 40% in AlScN, 37% against 58% in ZnMgO, and 19% against 30% in AlCrN.", "Other dopants weren't checked, nor the effects of vacancies or strain.", "VASP's r²SCAN+rVV10 differs by 1% on 7 energies (of 339 meV per formula unit on average).", "In undoped crystals, on 33 energies (of 350 meV per formula unit on average), the differences from the RPA are 3% for r²SCAN+rVV10, 5% for r²SCAN, 9% for PBEsol, 6% for LDA and 4% for HSE06.", "A doped cell's stress-free phases are searched twice, the second time harder. So a lower form may remain.", "Another quasi-random arrangement of the dopants changed 36 energies between phases by 5% on average, and 27 meV per formula unit at most."], "energy_over_the_wurtzite_phase_meV_per_formula_unit": {"layered hexagonal (held flat)": {"r²SCAN+rVV10": -11.5, "r²SCAN": -3.9, "HSE06": -9.5, "methods_agree_on_the_sign": "yes among these, but the wurtzite phase isn't kept in PBEsol and LDA"}, "rock salt": {"r²SCAN+rVV10": -22.4, "r²SCAN": 15.8, "HSE06": -9.5, "methods_agree_on_the_sign": "no among these, but the wurtzite phase isn't kept in PBEsol and LDA"}, "zinc blende": {"r²SCAN+rVV10": 131.3, "r²SCAN": 126.7, "HSE06": 130.7, "methods_agree_on_the_sign": "yes among these, but the wurtzite phase isn't kept in PBEsol and LDA"}}, "lowest_of_these": {"r²SCAN+rVV10": "rock salt", "r²SCAN": "layered", "HSE06": "layered or rock salt (within 2 meV)"}, "changes": {"from": "AlN with Sc on 25% of the cation sites, stress-free", "the layered hexagonal (held flat) phase's energy over the wurtzite phase's, in meV per formula unit": {"r²SCAN+rVV10": -123.1, "r²SCAN": -126.2, "HSE06": -119.2, "methods_agree_on_the_sign": "yes among these, but the wurtzite phase isn't kept in PBEsol and LDA"}, "the rock salt phase's energy over the wurtzite phase's, in meV per formula unit": {"r²SCAN+rVV10": -180.1, "r²SCAN": -186.6, "HSE06": -169.8, "methods_agree_on_the_sign": "yes among these, but the wurtzite phase isn't kept in PBEsol and LDA"}, "the zinc blende phase's energy over the wurtzite phase's, in meV per formula unit": {"r²SCAN+rVV10": 31.5, "r²SCAN": 27.8, "HSE06": 27.0, "methods_agree_on_the_sign": "yes among these, but the wurtzite phase isn't kept in PBEsol and LDA"}, "the wurtzite phase's gap, in eV": {"r²SCAN+rVV10": -2.54, "r²SCAN": -2.42, "HSE06": -2.83, "methods_agree_on_the_sign": "yes among these, but the wurtzite phase isn't kept in PBEsol and LDA"}, "the wurtzite phase's last filled and first empty levels, in eV": {"HSE06": [0.69, -2.14]}}, "phases": {"wurtzite": {"search": "PET-MAD relaxed 227 starts, of which 214 kept this phase, and r²SCAN+rVV10 refined 10.", "r²SCAN+rVV10": {"a_A": 3.346, "c_A": 4.755, "c_over_a": 1.421, "mean_u": 0.4323, "least_and_most_buckling_of_a_column_A": [-0.08, 0.53], "volume_per_cation_site_A3": 23.05, "by_element": {"Al": {"coordination": 3.9, "bond_A": 1.901, "bader_charge_e": 2.49}, "Mg": {"coordination": 3.3, "bond_A": 2.033, "bader_charge_e": 1.68}, "Sc": {"coordination": 4.0, "bond_A": 2.098, "bader_charge_e": 1.88}, "N": {"coordination": 3.8, "bond_A": 1.952, "bader_charge_e": -2.33}}}, "r²SCAN": {"a_A": 3.333, "c_A": 4.85}, "gap_eV": {"r²SCAN+rVV10": 1.39, "r²SCAN": 1.55, "HSE06": 1.98}, "lowest_sites_found": [{"what": "anion vacancy", "bonded_sites": ["Al", "Al", "Mg", "Sc"], "nearest_dopant_A": 2.0, "nearest_vacancy_A": 5.6}, {"what": "anion vacancy", "bonded_sites": ["Al", "Al", "Mg", "Mg"], "nearest_dopant_A": 2.0, "nearest_vacancy_A": 5.6}, {"what": "anion vacancy", "bonded_sites": ["Al", "Mg", "Mg", "Sc"], "nearest_dopant_A": 2.0, "nearest_vacancy_A": 5.6}]}, "layered hexagonal (held flat)": {"r²SCAN+rVV10": {"a_A": 3.451, "c_A": 4.292, "c_over_a": 1.244, "mean_u": 0.5, "least_and_most_buckling_of_a_column_A": [0.0, 0.0], "volume_per_cation_site_A3": 22.14, "by_element": {"Al": {"coordination": 4.3, "bond_A": 1.956, "bader_charge_e": 2.5}, "Mg": {"coordination": 4.0, "bond_A": 2.069, "bader_charge_e": 1.69}, "Sc": {"coordination": 4.7, "bond_A": 2.111, "bader_charge_e": 1.87}, "N": {"coordination": 4.4, "bond_A": 2.004, "bader_charge_e": -2.33}}}, "r²SCAN": {"a_A": 3.457, "c_A": 4.298}, "PBEsol": {"a_A": 3.457, "c_A": 4.287}, "LDA": {"a_A": 3.428, "c_A": 4.246}, "gap_eV": {"r²SCAN+rVV10": 1.06, "r²SCAN": 1.11, "PBEsol": 0.69, "LDA": 0.74, "HSE06": 1.67}, "last_filled_and_first_empty_levels'_shifts_from_the_wurtzite_phase_eV": {"HSE06": [0.37, 0.06]}}, "rock salt": {"search": "PET-MAD relaxed 211 starts, of which 211 kept this phase, and r²SCAN+rVV10 refined 11.", "r²SCAN+rVV10": {"a_A": 4.235, "volume_per_cation_site_A3": 18.99, "by_element": {"Al": {"coordination": 5.4, "bond_A": 2.041, "bader_charge_e": 2.51}, "Sc": {"coordination": 5.6, "bond_A": 2.167, "bader_charge_e": 1.88}, "Mg": {"coordination": 5.0, "bond_A": 2.133, "bader_charge_e": 1.69}, "N": {"coordination": 5.5, "bond_A": 2.081, "bader_charge_e": -2.35}}}, "r²SCAN": {"a_A": 4.242}, "PBEsol": {"a_A": 4.236}, "LDA": {"a_A": 4.199}, "gap_eV": {"r²SCAN+rVV10": 1.41, "r²SCAN": 1.46, "PBEsol": 0.98, "LDA": 1.03, "HSE06": 2.05}, "last_filled_and_first_empty_levels'_shifts_from_the_wurtzite_phase_eV": {"HSE06": [0.49, 0.56]}, "lowest_sites_found": [{"what": "anion vacancy", "bonded_sites": ["Al", "Al", "Al", "Al", "Mg", "Mg"], "nearest_dopant_A": 2.1, "nearest_vacancy_A": 3.0}, {"what": "anion vacancy", "bonded_sites": ["Al", "Mg", "Mg", "Mg", "Mg", "Sc"], "nearest_dopant_A": 2.1, "nearest_vacancy_A": 3.0}, {"what": "anion vacancy", "bonded_sites": ["Al", "Al", "Al", "Mg", "Mg", "Sc"], "nearest_dopant_A": 2.1, "nearest_vacancy_A": 3.0}]}, "zinc blende": {"search": "PET-MAD relaxed 211 starts, of which 210 kept this phase, and r²SCAN+rVV10 refined 11.", "r²SCAN+rVV10": {"a_A": 4.581, "volume_per_cation_site_A3": 24.03, "by_element": {"Al": {"coordination": 3.8, "bond_A": 1.898, "bader_charge_e": 2.46}, "Sc": {"coordination": 3.9, "bond_A": 2.072, "bader_charge_e": 1.86}, "Mg": {"coordination": 3.2, "bond_A": 2.018, "bader_charge_e": 1.65}, "N": {"coordination": 3.7, "bond_A": 1.947, "bader_charge_e": -2.31}}}, "r²SCAN": {"a_A": 4.588}, "PBEsol": {"a_A": 4.584}, "LDA": {"a_A": 4.545}, "gap_eV": {"r²SCAN+rVV10": 1.41, "r²SCAN": 1.47, "PBEsol": 1.09, "LDA": 1.16, "HSE06": 2.03}, "last_filled_and_first_empty_levels'_shifts_from_the_wurtzite_phase_eV": {"HSE06": [-0.43, -0.38]}, "lowest_sites_found": [{"what": "anion vacancy", "bonded_sites": ["Al", "Al", "Mg", "Mg"], "nearest_dopant_A": 2.0, "nearest_vacancy_A": 5.6}, {"what": "anion vacancy", "bonded_sites": ["Al", "Al", "Mg", "Mg"], "nearest_dopant_A": 2.0, "nearest_vacancy_A": 3.2}, {"what": "anion vacancy", "bonded_sites": ["Al", "Mg", "Mg", "Mg"], "nearest_dopant_A": 2.0, "nearest_vacancy_A": 3.2}]}}, "r²SCAN+rVV10_structure_of_the_wurtzite_phase": {"cell_A": [[10.037, 0.0, 0.0], [0.0, 11.59, 0.0], [0.0, 0.0, 9.509]], "fractional_positions": {"Al": "0.0041 0.0079 0.0056; 0.1605 0.2434 0.0095; 0.9971 0.1582 0.2573; 0.1886 0.3962 0.2245; 0.0240 0.0187 0.5238; 0.9951 0.1678 0.7617; 0.9996 0.5009 0.9469; 0.1586 0.9226 0.2599; 0.9977 0.5030 0.5194; 0.1550 0.7514 0.5176; 0.9916 0.6759 0.7551; 0.1605 0.9196 0.7572; 0.3381 0.1659 0.2682; 0.5047 0.3989 0.2651; 0.5073 0.2465 0.5115; 0.3436 0.4990 0.0168; 0.4986 0.7499 0.0060; 0.5071 0.9189 0.2623; 0.4989 0.7454 0.5133; 0.4951 0.9095 0.7547; 0.8371 0.2457 0.0071; 0.6660 0.1642 0.2576; 0.8306 0.2443 0.5129; 0.8341 0.7480 0.0178; 0.8338 0.9268 0.1945; 0.6698 0.4919 0.4437; 0.8391 0.9161 0.7679", "Mg": "0.1506 0.2561 0.4887; 0.1690 0.4078 0.7635; 0.0043 0.6957 0.2660; 0.6549 0.0077 0.5145; 0.6723 0.1624 0.7502; 0.8528 0.3993 0.7469; 0.6709 0.4984 0.0148; 0.8275 0.7265 0.5043; 0.6725 0.7008 0.7696", "Sc": "0.1595 0.7544 0.9910; 0.3276 0.0036 0.0036; 0.4993 0.2568 0.9836; 0.3354 0.9895 0.4885; 0.3206 0.1667 0.7295; 0.4972 0.4222 0.7224; 0.3299 0.6763 0.2433; 0.3167 0.4992 0.4732; 0.3281 0.6629 0.7440; 0.6611 0.0007 0.9813; 0.8526 0.4040 0.2407; 0.6612 0.6723 0.2426", "N": "0.0000 0.0023 0.2051; 0.1675 0.2345 0.2123; 0.9809 0.1562 0.4506; 0.1246 0.4272 0.4058; 0.9948 0.0020 0.7121; 0.1431 0.2468 0.7054; 0.9982 0.1666 0.9623; 0.1618 0.4204 0.0076; 0.1679 0.7715 0.2033; 0.0090 0.6575 0.4716; 0.1408 0.9108 0.4595; 0.0032 0.5131 0.7322; 0.1504 0.7591 0.7232; 0.9823 0.6595 0.9681; 0.1520 0.9290 0.9520; 0.3324 0.0017 0.2346; 0.4992 0.2436 0.2138; 0.3429 0.1722 0.4692; 0.5112 0.4084 0.4710; 0.3286 0.9838 0.7110; 0.5015 0.2512 0.7129; 0.3180 0.1748 0.9535; 0.4965 0.4320 0.9432; 0.3485 0.4831 0.2220; 0.4967 0.7667 0.2039; 0.3238 0.6816 0.4726; 0.5098 0.9005 0.4580; 0.3211 0.4931 0.6870; 0.4962 0.7533 0.7097; 0.3396 0.6580 0.9780; 0.4898 0.9048 0.9538; 0.6691 0.0015 0.2175; 0.8354 0.2355 0.2097; 0.6678 0.1763 0.4582; 0.8343 0.4180 0.4812; 0.6697 0.9817 0.7321; 0.8421 0.2372 0.7052; 0.6781 0.1734 0.9671; 0.8522 0.4103 0.9869; 0.6672 0.4817 0.2379; 0.8309 0.7699 0.2236; 0.6479 0.6494 0.4690; 0.8460 0.7651 0.7110; 0.6692 0.6765 0.9854; 0.8486 0.9128 0.9779"}}, "notes_on_the_results": {"doubts": ["In PBEsol, the wurtzite phase had 2 of its 24 columns turn over. It ended with a mean buckling of -0.02 Å, 21 columns flat, and its atoms 0.14 Å rms sideways from their sites.", "In LDA, the wurtzite phase had 2 of its 24 columns turn over. It ended with a mean buckling of -0.01 Å, 21 columns flat, and its atoms 0.14 Å rms sideways from their sites."]}, "run_times": ["one phase's search with PET-MAD, and its r²SCAN+rVV10 relaxations in our DFT code, 6 runs (93 atoms): 465 to 2,046 s each on 8 vCPUs (AMD EPYC, Intel Xeon).", "one route's r²SCAN+rVV10 relaxations and elastic bands in our DFT code, with starts and steps from PET-MAD (93 atoms): 825 s on 8 vCPUs (Intel Xeon).", "r²SCAN+rVV10 single points in our DFT code, with a search for lower electronic states and Bader charges (93 atoms): 1,611 s on 8 vCPUs (Intel Xeon).", "the phases, bands and saddle relaxed again in r²SCAN, in our DFT code, with steps from PET-MAD (93 atoms): 164 s on 8 vCPUs (AMD EPYC).", "r²SCAN single points in our DFT code, with a search for lower electronic states (93 atoms): 466 s on 8 vCPUs (Intel Xeon).", "the phases, bands and saddle relaxed again in PBEsol, in our DFT code, with steps from PET-MAD (93 atoms): 256 s on 8 vCPUs (Intel Xeon).", "PBEsol single points in our DFT code, with a search for lower electronic states (93 atoms): 138 s on 8 vCPUs (Intel Xeon).", "the phases, bands and saddle relaxed again in LDA, in our DFT code, with steps from PET-MAD (93 atoms): 243 s on 8 vCPUs (Intel Xeon).", "LDA single points in our DFT code, with a search for lower electronic states (93 atoms): 33 s on 8 vCPUs (AMD EPYC).", "HSE06 single points in our DFT code, with a search for lower electronic states (93 atoms): 5,602 s on 16 vCPUs (Intel Xeon)."]}